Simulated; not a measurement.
{"formula": "HfNbN", "space_group": "P3m1", "property": "Bader charges", "method": {"name": "r²SCAN, with Bader's analysis of the density", "program": "our DFT code", "known_error": "In our tests on over 100 crystals, our DFT code's and VASP's mean charges of an element differed by 0.01 e in the median, and by about 0.3 e at most, in perchlorates, where our DFT code's match a calculation with all the electrons."}, "notes": ["A Bader charge is not an oxidation state: in a salt it's usually smaller, and in an alloy it also counts how the atoms share the space.", "Our own script averages the atoms' charges, and gives any maximum of the density on a bond between two like atoms of a non-metal or metalloid to those atoms.", "Electrons between the atoms, as in an electride, count as an atom's unless the density has a maximum there.", "The values leave out spin–orbit coupling."], "values": {"mean_charges_e": {"Hf": 1.44, "Nb": 0.42, "N": -1.85}, "mean_basin_volumes_Å3": {"Hf": 14.1, "Nb": 18.2, "N": 11.0}}, "structure": {"cell": {"a": 3.159, "c": 5.025}, "sites": [["Hf", "1a", 0, 0, 0], ["Nb", "1b", "1/3", "2/3", 0.4962], ["N", "1c", "2/3", "1/3", 0.7475]], "relaxed_in": "r²SCAN", "starting_structure": "a calculated one from the Alexandria database"}, "ground_state": {"method": "r²SCAN", "program": "our DFT code", "energy_above_hull_meV_per_atom": 78, "magnetic_order": "none"}, "run_times": {"this_property": ["Our DFT code, r²SCAN single point with Bader charges (3 atoms, 5,616 k-points): 24 s on 4 vCPUs (Intel Xeon)."]}}